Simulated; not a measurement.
{"formula": "TiNbFe4", "space_group": "F-43m", "property": "surface energy and work function", "of": {"face": "(1 0 0)", "terminations": ["half a plane of Ti, with 2 Fe at 0.86 Å beneath it as cut", "half a plane of Ti, with 2 Fe at 0.86 Å beneath it as cut"]}, "method": {"name": "r²SCAN on a slab", "program": "dft", "known_error": "In our r²SCAN tests on four faces of Fe and Ni, work functions were 0.25 to 1.0 eV too low, and Fe's mean surface energy matched measurement; other magnets' are untested."}, "notes": ["The slab was started in the crystal's magnetic order, and no other was tried at the face.", "The surface stress is rough: in our test on one face of a metal, it went from 0.8 to 1.9 N/m with the mesh and the thickness.", "The moments are sizes, for each element's outermost atoms, however deep those lie. Each is within a sphere whose radius is about 0.4 of its atom's shortest bond, so a change in that bond at the face changes the value by that alone.", "The cut leaves half of one plane on each side, and a face that ends in a whole plane can have very different values.", "The cut breaks 25.6 Ti–Fe (2.84 Å), 17.0 Fe–Fe (2.43 Å), 17.0 Nb–Fe (2.84 Å) and 8.5 Ti–Nb (2.97 Å) bonds per nm², for the two new faces together.", "The slab's two sides end in the same planes, but their atoms may lie differently, so its energy and stress are their means, and any pair of numbers has one for each.", "The slab is bare and stoichiometric. A learned potential (PET-OMat) chose its cut and starting positions, from which r²SCAN relaxed it, with its middle held. A reconstruction may have been missed, and no other thickness was tried.", "The remaining notes are on the crystal's structure and ground state.", "r²SCAN puts the magnetic metals Cr, Fe and Co too low in energy beside many of their compounds, so one that has been made can seem unstable, most of all where that element is among its competing phases.", "r²SCAN can give a metal moments that are too large, or that the real one lacks, and can choose the wrong order."], "caution": "The crystal's structure or ground state is in some doubt; see the notes after the results.", "structure": {"cell": {"a": 6.853}, "sites": [["Ti", "4a", 0, 0, 0], ["Nb", "4c", 0.25, 0.25, 0.25], ["Fe", "16e", 0.6252, 0.6252, 0.6252]], "relaxed_in": "r²SCAN", "starting_structure": "a calculated one from the Alexandria database", "slab": {"atoms": 36, "thickness_A": 10.3, "surface_cell": {"a": 4.85, "b": 9.69, "gamma": 90.0}}}, "values": {"mean_surface_energy_J_per_m2": 2.71, "work_function_eV": [4.04, 3.91], "mean_tensile_surface_stress_averaged_over_directions_N_per_m": 1.4, "outer_atoms_move_out_from_slab_middle_A": [{"Ti": -0.27}, {"Ti": -0.28}], "moment_within_spheres_of_topmost_atoms_μB": [{"Ti": 1.18, "Fe": 2.86, "Nb": {"least": 0.57, "greatest": 1.07}}, {"Ti": 1.26, "Fe": 2.84, "Nb": 0.84}], "their_moment_within_spheres_in_the_crystal_μB": [{"Ti": 0.88, "Fe": 2.44, "Nb": 0.71}, {"Ti": 0.88, "Fe": 2.44, "Nb": 0.71}]}, "ground_state": {"method": "r²SCAN", "program": "dft", "energy_above_hull_meV_per_atom": 15, "magnetic_order": "ferrimagnetic"}, "notes_on_the_results": {"notes": ["Another cut of this face gives 2.69 J/m², as the mean of its two sides.", "Another cut of this face gives 2.73 J/m².", "The remaining notes are on the crystal's structure and ground state.", "Learned potentials relaxed some other structures of this formula and put them higher, and DFT didn't calculate them, so one may still be lower."]}, "run_times": {"this_property": ["The learned potential PET-OMat, first guess at the structure, which DFT may not use (6 atoms): 10 s on 4 vCPUs (Intel Xeon).", "The learned potential PET-OMat, screening and relaxations of candidate slabs, 3 runs (at most 96 atoms): from 29 s (1 face) to 2.2 min (7 faces) on 16 vCPUs (AMD EPYC), summing to 3.4 min.", "r²SCAN relaxation in a fixed cell, 8 runs (spin-polarised, cell with vacuum): from 32 s (18 atoms, 64 k-points, 5 steps) to 9.6 min (36 atoms, 32 k-points, 5 steps) on 16 vCPUs, summing to 26 min.", "r²SCAN single point, 12 runs (spin-polarised): from 19 s (18 atoms, 144 k-points, cell with vacuum) to 11 min (60 atoms, 48 k-points, cell with vacuum) on 16 vCPUs, summing to 40 min.", "r²SCAN single point, 2 runs (6 atoms, spin-polarised): 3.2 min (2,448 k-points) and 3.4 min (2,736 k-points) on 4 vCPUs (Intel Xeon).", "Together these used 19 vCPU-hours.", "These runs were for 8 cuts of its faces together."]}}